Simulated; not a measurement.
{"film": "amorphous In–Ga–Zn oxide (In:Ga:Zn = 3:1:1)", "defect": "one added Cl", "series": "Added Cl atoms in amorphous In–Ga–Zn oxide (In:Ga:Zn = 3:1:1), from site to site", "method": "Plane-wave PAW DFT in our DFT code, at the one k-point (¼, ¼, ¼) and at the film's own fixed lattice. r²SCAN found the structures, with the middle of a smooth cutoff at 330 eV in the searches and then at 540 eV. HSE06, DD-PBE0 and HISS are single points at those structures, at 510 eV. DD-PBE0 has 1/ε∞ = 0.26 of exact exchange, by the film's calculated ε∞, and HISS is a double range-separated hybrid. An even number of electrons was relaxed without spin, and then tested for a lower magnetic state in r²SCAN, but not in the hybrids. \"HSE06, relaxed\" is no single point, but has each structure converged again in HSE06. At each charge DFT relaxed starting structures about the site. Where a first round of those gave a form of the wanted sort, with an even number of electrons, a learned potential proposed more. The lowest form of that sort was taken, which needn't be the lowest in the cell. Where hops were searched, it then settled, step by step, into any lower minimum that it reaches with its charge kept, either over less than 0.2 eV or, if that minimum is no hop away, by a way no higher than its lowest hop. The film wasn't annealed about it. Only the ion Cl⁻ was searched, between the film's atoms or in the place of an O that it pushes out. The first starts lay within about 3.5 Å of the chosen O, and were followed wherever they relaxed to. A formation energy has the Fermi level at the same method's conduction edge, counts Cl from ½Cl₂ at rest, and has Kumagai and Oba's correction for a charge's images. The edges are from a 2×2×2 mesh through Γ. Electrons that spread over more than a quarter of the atoms are the band's, and give no value. Atoms' charges and spins, lengths and harmonic wavenumbers are r²SCAN's, the last with all but the defect's own atoms held. A free energy adds the ideal gases, those atoms' modes and an O₂'s spin states, less the chosen O's three modes for each O of the film that those atoms include or replace, and no other change in the film's vibrations or edges. To see whether the glass itself had relaxed, each of r²SCAN's forms was undone and relaxed, which can miss a gain. A form one hop away wasn't, and may include one. It's the end of a hop that was recorded, and others may end lower. In, Ga and Zn count as bonded to O, F or N within 2.65, 2.35 and 2.5 Å, and to Cl within 0.35 more. Two anions are bonded within 2.1 Å, or 2.3 with Cl. A metal's count of O leaves out an added O₂. Its bond to O is broken or made if it passes that length by 0.15 Å on both sides. Coordinates are in Å from the middle of the defect's anions, or from the O that has most of a lone hole, as are a form's distances to the chosen site and to other forms. The film's change leaves out any atom that is added or taken out, with its bonds.", "film's_making": "The film is modelled by 8 cubic, periodic and stoichiometric cells of 168 atoms, with no surface and no hydrogen of their own. A learned potential cooled each from a melt, at 10 K/ps from 1,900 to 700 K, at no pressure. r²SCAN relaxed the cells to zero pressure, though a cube keeps a shear stress of about 1 GPa, and aged them: it put a vacancy (neutral, and +2) or a proton at each O, or a hydride beside each metal atom, relaxed, undid that and relaxed again, and kept any form that was over 0.04 eV lower with no O–O or metal–metal bond. A wider search can still find lower ones. A sputtered or ALD film isn't made so, and its structure may differ.", "known_errors": "At 30 sites of ten such defects in three compositions, r²SCAN's search was repeated with up to twice the starts and other random shakes. Of their 55 forms, 51 kept their energy within 0.05 eV. The other four differed by 0.3 to 0.5 eV (20 to 35% of r²SCAN's mean gap), two each way, so a search can miss a lower form. In cells four times as large, relaxed again in r²SCAN at the lower cutoff and with no new search, 55 formation energies moved by 0.13 eV, and 39 levels by 0.12 (root mean squares; both about 9% of that gap). Those of charged added O, of two holes and of two trapped electrons moved by up to 0.5. At the same structures, 16 r²SCAN levels differed in VASP by 0.04 eV, and 47 formation energies by 0.08 (root mean squares; 3 and 6% of that gap).", "lab_check": "No energy or level of this defect in an amorphous film was compared with a measurement, so those and their trends with composition are unchecked. In crystals, the enthalpies of making ZnCl₂, GaCl₃ and InCl₃ from their metals' oxides and Cl₂, with O₂ given off, were compared with measured ones, at 298 K and with r²SCAN's harmonic modes. HSE06's were 0.06 eV off for each Cl (a root mean square; 25% of these small enthalpies), within our bar of 0.2 eV, r²SCAN's 28%, DD-PBE0's 24% and HISS's 9%. HSE06's changes between metals were off by 12% of the measured changes, within our bar of 50%. None has dispersion, which would lower these open crystals, so errors may cancel there. HSE06's gap of amorphous InGaZnO₄ is 21% under measured ones, and DD-PBE0's and HISS's are 8 to 9% over.", "cell": {"atoms": "In42 Ga14 Zn14 O98", "side_Å": 13.0, "film's_density_g/cm³": 6.27}, "site": "cell 3, site 136, an O that was chosen at random, apart from its cell's others", "cell's_gap_eV": {"r²SCAN": 1.14, "HSE06": 2.22, "DD-PBE0": 3.01, "HISS": 3.12, "HSE06, relaxed": 2.33}, "calculated_static_permittivity_in_the_correction": 13.9, "charges": [{"charge": "−1", "starting_structures": "45", "it_is": "a chloride ion", "its_anions": [{"atom": "Cl", "its_metals_(and_how_many_O_each_has)": "In at 2.67 Å (6 O), In at 2.85 Å (5 O), In at 2.90 Å (5 O)", "Bader_charge_e": -0.69}], "from_the_chosen_site_Å": 5.8, "film's_change": {"furthest_move": "O by 1.46 Å", "move_over_0.5_Å": "2 O", "bonds_broken": "1 In–O and 1 Zn–O", "bonds_made": "3 In–O and 1 Zn–O"}, "atoms_within_3.5_Å_xyz": "Cl 0.00 0.00 0.00; In -1.56 1.01 -1.91; In 0.09 2.74 0.80; In -2.56 -0.60 1.22; O -1.68 2.38 -0.29; O 1.22 -1.14 2.53; O 1.56 -1.44 -2.22; O -1.61 -2.52 0.76; O -2.97 -0.45 -0.83; Ga 0.38 0.37 3.09; O 1.19 1.82 2.32; O 0.25 1.56 -2.86; O -1.39 -0.17 3.04; In -2.13 -2.34 -1.47", "its_own_atoms'_wavenumbers_cm⁻¹": [220, 162, 150], "formation_energy_eV": {"r²SCAN": -0.54, "HSE06": -0.3, "DD-PBE0": -0.67, "HISS": -0.85, "HSE06, relaxed": -0.33}, "of_which_the_images'_correction_in_r²SCAN_eV": 0.07, "to_add_for_a_free_energy_eV": {"against": "1 bar of Cl₂", "100 °C": 0.33}}], "note_on_the_runs": "A run of rough relaxations has up to four, with the time of all and the steps of the longest.", "run_times": ["rough r²SCAN relaxations of a search, in our DFT code, 13 runs (168 to 169 atoms): 79 to 3,910 s each on 4 vCPUs (AMD EPYC, Intel Xeon).", "relaxations with a learned potential, and not DFT (169 atoms): 7 s on one shared H100.", "r²SCAN relaxation and single point, in our DFT code, 3 runs (168 to 169 atoms): 211 to 640 s each on 8 vCPUs (AMD EPYC, Intel Xeon).", "single points in HSE06, DD-PBE0, HISS, with the search for lower states, in our DFT code (169 atoms): 39 s on one H100.", "HSE06 relaxation and single point, in our DFT code (169 atoms): 34 s on one H100.", "r²SCAN force constants by finite differences, in our DFT code, 2 runs (168 to 169 atoms): 209 to 369 s each on 8 vCPUs (AMD EPYC).", "the molecule Cl₂ in each method, with its modes, in our DFT code (2 atoms): 277 s on 8 vCPUs (Intel Xeon).", "rough r²SCAN relaxations of a search, in our DFT code (168 atoms): 112 s on 8 vCPUs (Intel Xeon).", "single points in HSE06, DD-PBE0, HISS, with the search for lower states, in our DFT code (168 atoms): 48 s on one H200.", "HSE06 relaxation and single point, in our DFT code (168 atoms): 31 s on one H200.", "single points in r²SCAN, HSE06, DD-PBE0, HISS, with the search for lower states, in our DFT code (168 atoms): 135 s on one H200.", "single points in HSE06, with the search for lower states, in our DFT code (168 atoms): 39 s on one H200."]}